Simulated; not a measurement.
{"material": "amorphous Zr₄₇Al₃₁Hf₁₁Y₁₁ oxynitride with 12% N", "nominal_atomic_percent": {"Al": 11.53, "Hf": 4.09, "N": 7.54, "O": 55.27, "Y": 4.09, "Zr": 17.48}, "how_its_cells_were_made": "The learned potential PET-MAD-S 1.6 cooled 6 melts of about 100 atoms (starting temperature 3500 to 4100 K) at 77 to 91 K/ps, with its pressure corrected to DFT's, to 45% of their starting temperature, and then to 300 K in a few ps. VASP, in r²SCAN+rVV10 without spin, then relaxed each glass's atoms and volume at 0 K. Springs kept the hot anions from pairing. So fast a quench leaves more disorder than a real glass has, and the composition may really crystallise or unmix.", "cell": "Number 5 of 6. One cell's values scatter about the glass's.", "atoms_in_the_cell": {"Al": 11, "Hf": 4, "N": 7, "O": 54, "Y": 4, "Zr": 17}, "structure": {"method": "A learned potential's quench, last relaxed in r²SCAN+rVV10 by our DFT code.", "cubic_cell_side_angstrom": 10.532, "positions_angstrom": {"Al": [[9.79, 10.4, 4.15], [1.15, 3.67, 9.4], [9.6, 3.4, 7.7], [1.95, 9.2, 3.88], [5.97, 0.99, 10.15], [7.72, 6.34, 7.15], [3.91, 3.9, 9.7], [5.25, 2.28, 4.83], [9.99, 0.47, 7.39], [2.76, 6.64, 10.02], [7.9, 1.01, 5.77]], "Hf": [[2.7, 0.89, 10.16], [9.19, 4.33, 1.71], [6.16, 9.38, 4.19], [6.72, 3.7, 7.71]], "N": [[0.29, 5.92, 5.12], [5.77, 0.93, 3.52], [0.28, 4.82, 8.21], [4.52, 0.49, 0.64], [3.98, 7.06, 0.81], [9.12, 7.53, 7.91], [0.68, 0.77, 0.16]], "O": [[3.51, 5.62, 6.16], [8.67, 5.93, 0.51], [8.38, 1.04, 4.06], [2.07, 10.02, 2.28], [8.81, 5.98, 3.03], [0.07, 7.41, 2.06], [2.65, 2.07, 1.63], [9.34, 2.17, 1.76], [0.53, 1.27, 4.26], [6.17, 6.13, 2.6], [8.6, 4.36, 6.52], [9.15, 10.05, 5.95], [6.73, 7.92, 0.28], [8.19, 3.68, 3.62], [4.31, 1.81, 6.27], [5.2, 4.63, 8.79], [1.28, 7.53, 6.96], [8.17, 6.89, 5.46], [8.25, 2.87, 8.8], [6.52, 7.6, 7.8], [3.55, 7.18, 8.52], [2.71, 2.69, 9.25], [2.97, 5.3, 2.93], [0.35, 8.98, 4.51], [7.42, 1.06, 0.58], [1.36, 3.42, 6.04], [9.34, 1.9, 6.5], [2.73, 9.29, 10.03], [7.68, 5.38, 8.71], [4.16, 9.01, 6.86], [3.24, 0.4, 8.21], [3.51, 2.25, 3.97], [4.71, 3.82, 0.73], [10.03, 10.22, 2.38], [4.88, 9.02, 2.49], [1.08, 7.22, 9.9], [7.34, 3.72, 1.19], [9.2, 8.46, 0.02], [0.16, 2.18, 8.54], [2.47, 7.57, 3.65], [5.3, 7.61, 4.76], [8.88, 0.05, 8.73], [6.29, 5.37, 6.31], [5.57, 3.73, 3.77], [6.71, 2.37, 6.02], [10.4, 3.72, 0.12], [7.76, 8.82, 3.28], [1.03, 10.3, 7.15], [6.55, 10.28, 6.0], [5.72, 1.96, 8.71], [5.98, 9.95, 9.2], [2.48, 4.93, 9.96], [0.42, 4.09, 2.87], [3.14, 10.23, 4.59]], "Y": [[10.04, 3.41, 4.84], [2.21, 1.4, 5.91], [6.39, 5.46, 0.14], [0.71, 9.05, 0.71]], "Zr": [[9.33, 1.69, 10.16], [4.82, 6.96, 6.79], [3.86, 3.65, 2.52], [2.46, 8.94, 7.93], [9.99, 7.81, 5.98], [0.98, 6.09, 3.28], [5.1, 0.37, 7.39], [0.67, 1.41, 2.15], [1.6, 5.4, 6.61], [7.17, 5.38, 4.26], [9.87, 6.27, 9.34], [4.85, 8.87, 0.33], [8.52, 7.64, 1.82], [3.85, 0.54, 2.73], [7.81, 8.78, 9.06], [7.33, 2.01, 2.52], [4.28, 6.99, 2.87]]}}, "density": {"method": "The volume that VASP's r²SCAN+rVV10 gave after the learned potential's quench.", "known_error": "It was 4% from the measured density (root mean square) in 45 oxide glasses and dense films.", "g_per_cm3": 5.51}, "thermal_conductivity": {"method": "Calculated by the harmonic theory of Allen and Feldman, in r²SCAN+rVV10 without spin, by our plane-wave PAW DFT code. That relaxed the cell's atoms again at its volume, to 0.003 eV/Å, and found its force constants by perturbation theory, at 500 eV and Γ. They were interpolated to 4×4×4 wavevectors, with the long-ranged forces of the Born charges. A mode's diffusivity sums its couplings to the others by the heat flux, and we gave that sum's delta function a Gaussian's standard deviation of 1.3 meV, which is four spacings of the lower half of the modes. The modes have Bose–Einstein statistics, and the structure is frozen at every temperature. Anharmonicity, the long free paths of sound waves, any electrons' heat and a film's interfaces are left out.", "known_error": "It usually reads low, and it failed its check on films. For about 55 bulk oxide glasses at room temperature, it gave a median 0.8 of the measured value, and 0.65 to 1.1 for eight in ten. About a quarter of those were measured as diffusivities, which we multiplied by our own heat capacities. For 19 oxide and nitride films the median was 0.8 too, but that range was 0.5 to 1.6, and it predicted the changes between one laboratory's films no better than assuming none. In–Zn and In–Ga–Zn oxides read 0.45 to 0.75, and no oxide of Hf or Zr could be checked. Other temperatures are nearly unchecked, and the cold values can be much lower still, as Si₃N₄'s was at 100 K.", "cautions": ["Some of these results are doubtful; see the notes after them."], "at_300_k_w_per_m_k": 0.999, "along_x_y_and_z_at_300_k_w_per_m_k": [1.03, 0.985, 0.978], "by_temperature_w_per_m_k": {"100 K": 0.463, "150 K": 0.663, "200 K": 0.812, "250 K": 0.921, "300 K": 0.999, "400 K": 1.1, "500 K": 1.15, "600 K": 1.19}, "notes_on_the_results": {"cautions": ["In this cell, some interpolated modes away from Γ are imaginary, and are left out."]}}, "dielectric_response": {"method": "Perturbation theory in r²SCAN+rVV10 by our DFT code, on a shifted 2×2×2 mesh, with the ions' part from the harmonic modes at Γ. One soft mode can dominate that part in a cell.", "known_error": "These weren't themselves checked against measurements. In 356 oxide cells both constants were a median 2% above those of a method in VASP, whose static constant erred by about 25% against measured oxides. That one was 1.6 to 1.8 times too high for five of nine films with much La or Zr, and only 0.4 to 0.6 of the four highest measured constants, those of Nb₂O₅, SrTa₂O₆, LaLuO₃ and a bismuth borate.", "electronic_dielectric_constant": 4.47, "static_dielectric_constant": 25.5, "mean_born_charges_e": {"Al": 2.91, "Hf": 4.77, "N": -3.0, "O": -2.41, "Y": 3.89, "Zr": 4.96}}, "run_times": ["r²SCAN+rVV10 relaxation, perturbation theory with a field and Allen–Feldman sums in our DFT code (97 atoms): 441 s on 16 vCPUs (AMD EPYC)."]}